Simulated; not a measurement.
{"formula": "GaGeSbSe", "space_group": "P3m1", "property": "large polarons", "method": {"name": "r²SCAN+rVV10, by Fröhlich's model and Feynman's solution of it, from the band masses, the Born charges and the vibrations at Γ, with the response to a field in r²SCAN", "program": "dft", "known_error": "In our tests on six simple semiconductors and halides, the electrons' coupling lay within 20% of the value that follows from measurements in five (listed by Devreese, arXiv:cond-mat/0004497) and was half of it in CuCl (whose measured phonon we took from memory), and holes, edges of d or f bands and compounds of Pb, Bi or Po weren't tested."}, "notes": ["Spin–orbit coupling is left out. Where an edge is made of the levels of Sb or Se, other than s levels, it can change that carrier's mass severalfold, and the other values change with the mass.", "Masses are in electron masses, at the polar phonons' energy from each band edge, and α is the Fröhlich coupling. The model leaves out short-range forces, which can trap a carrier whatever its α.", "Here k is in the reciprocal vectors of the cell that is given."], "caution": "Some of these results are doubtful; see the notes after them.", "values": {"electron_frohlich_coupling": 0.12, "electron_polaron_binding_meV": 3.1, "electron_polaron_mass_m_e": 0.17, "hole_frohlich_coupling": 0.187, "hole_polaron_binding_meV": 4.8, "hole_polaron_mass_m_e": 0.28, "mean_longitudinal_polar_phonon_meV": 26}, "structure": {"cell": {"a": 3.956, "c": 8.052}, "sites": [["Ga", "1a", 0, 0, 0], ["Ge", "1a", 0, 0, 0.3001], ["Sb", "1b", "1/3", "2/3", 0.4577], ["Se", "1c", "2/3", "1/3", 0.8701]], "relaxed_in": "r²SCAN+rVV10", "starting_structure": "a calculated one from the Alexandria database"}, "ground_state": {"method": "r²SCAN+rVV10", "program": "dft", "energy_above_hull_meV_per_atom": 73, "magnetic_order": "none"}, "notes_on_the_results": {"notes": ["ε∞ is 10.70 and ε₀ is 12.4, and 1/ε∞ − 1/ε₀, as a mean over directions, is 0.0121. The longitudinal polar modes that screen most lie at about 26 meV.", "Electrons, at A: the conductivity mass is 0.17, and α uses ⟨√m⟩² = 0.17. Summed over the polar modes, α is 0.12, and with a mean phonon of 26 meV the length √(ħ/2mω) is 29.4 Å. The polaron is bound by 3.1 meV, and its mass is 0.17.", "Holes, at a point near k = (0.03, 0.04, 0.5): the conductivity mass is 0.26, and α uses ⟨√m⟩² = 0.38. Summed over the polar modes, α is 0.19, and with a mean phonon of 26 meV the length √(ħ/2mω) is 19.8 Å. The polaron is bound by 4.8 meV, and its mass is 0.28. With the band's anisotropy, the coupling is taken to add to the polaron's mass as α = 0.27 would in a round band. By direction and band, the masses run from about 0.10 to 2.1 or more, so one mass stands for them only roughly.", "With so narrow a calculated gap, ε∞ and a light band's mass can be far off, and the polarons' values with them.", "The remaining notes are on the crystal's structure and ground state.", "In r²SCAN+rVV10, a gap as narrow as this crystal's is often half the real one, or less."]}, "run_times": {"this_property": ["r²SCAN+rVV10 finite-difference Γ-point phonons with their ground state (4 atoms, 450 k-points): 20 s on 16 vCPUs (AMD EPYC).", "r²SCAN DFPT permittivity and Born charges with their ground state (4 atoms, 450 k-points, 972-point k-mesh for the density and further k-points of its own for the field's response): 35 s on 16 vCPUs (AMD EPYC).", "r²SCAN+rVV10 single point with band energies, 4 runs (4 atoms, 243 k-points): from 6 s (bands at 1 k-point) to 16 s (bands at 56 k-points) on 4 vCPUs (Intel Xeon), summing to 39 s.", "r²SCAN+rVV10 single point with band energies (4 atoms, 243 k-points, bands at 392 k-points): 8 s on 16 vCPUs (AMD EPYC).", "Together these used 19 vCPU-minutes."]}}